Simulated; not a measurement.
{"formula": "Cu2O", "space_group": "Fd-3m", "property": "surface energy and band edges", "of": {"face": "(2 1 0)", "terminations": ["half a plane of O, with 2 Cu at 0.47 Å beneath it as cut", "half a plane of O, with 2 Cu at 0.47 Å beneath it as cut"]}, "method": {"name": "r²SCAN on a slab", "program": "dft"}, "notes": ["The cut leaves half of one plane on each side, and a face that ends in a whole plane can have very different values.", "The cut breaks 5.1 Cu–O (1.81 Å) bonds per nm², for the two new faces together.", "The slab's two sides end in the same planes, but their atoms may lie differently, so its energy and stress are their means, and any pair of numbers has one for each.", "The slab is bare and stoichiometric. A learned potential (PET-OMat) chose its cut and starting positions, from which r²SCAN relaxed it, with its middle held.", "The remaining notes are on the crystal's structure and ground state.", "r²SCAN binds monovalent Cu in oxides too weakly against divalent Cu and the metal, by about 0.1 eV for each Cu atom in our test against measurement. So it makes Cu₂O unstable against CuO and Cu, though the real one is stable.", "r²SCAN puts Cu's and Ag's filled d levels too high, so such a compound's gap is typically 0.8 to 1.5 eV too narrow, and can close."], "caution": "Some of these results are doubtful; see the notes after them.", "values": {"mean_surface_energy_J_per_m2": null, "ionisation_energy_eV": null, "electron_affinity_eV": null}, "structure": {"origin_choice": 2, "cell": {"a": 8.374}, "sites": [["Cu", "16c", 0, 0, 0], ["O", "8a", 0.125, 0.125, 0.125]], "relaxed_in": "r²SCAN", "starting_structure": "a calculated one from the Open Quantum Materials Database", "slab": {"atoms": 108, "thickness_A": 16.9, "surface_cell": {"a": 10.26, "b": 15.67, "gamma": 102.6}}}, "ground_state": {"method": "r²SCAN", "program": "dft", "energy_above_hull_meV_per_atom": 241, "magnetic_order": "none"}, "notes_on_the_results": {"notes": ["More than 3.5 Å below the face, neighbouring atoms move 0.5 Å against each other as the slab relaxes, so it may no longer be a piece of this crystal. So its figures are unreliable, and none is given as a value.", "The remaining notes are on the crystal's structure and ground state.", "Another structure of this formula, a measured one (COD 9007497) in space group Pn-3m, lies 215 meV per atom below the crystal."], "on_the_method": {"known_error": "None applies, since it gives no value."}}, "run_times": {"this_property": ["The learned potential PET-OMat, first guess at the structure, which DFT may not use (6 atoms): 12 s on 4 vCPUs (AMD EPYC).", "The learned potential PET-OMat, screening and relaxations of candidate slabs, 2 runs (at most 128 atoms): 1.9 min (1 face) and 6.2 min (7 faces) on 16 vCPUs (AMD EPYC).", "r²SCAN single point, 7 runs: from 23 s (36 atoms, 15 k-points, cell with vacuum) to 11 min (108 atoms, 24 k-points, cell with vacuum) on 16 vCPUs (AMD EPYC), summing to 35 min.", "r²SCAN single point, 3 runs: from 15 s (12 atoms, 52 k-points) to 52 s (36 atoms, 6 k-points, cell with vacuum) on 4 vCPUs (AMD EPYC), summing to 83 s.", "r²SCAN relaxation in a fixed cell, 5 runs (cell with vacuum): from 28 s (36 atoms, 6 k-points, 6 steps) to 18 min (108 atoms, 12 k-points, 10 steps) on 16 vCPUs (AMD EPYC), summing to 29 min.", "r²SCAN single point with band energies (60 atoms, 15 k-points, bands at 18 k-points, cell with vacuum): 79 s on 16 vCPUs (AMD EPYC).", "r²SCAN single point with band energies, 2 runs (6 atoms, bands at 1 k-point): 3 s (5×5×5 k-mesh) and 3 s (4×4×4 k-mesh) on 4 vCPUs (AMD EPYC).", "HSE06 single point (6 atoms, 5×5×5 k-mesh): 22 s on 16 vCPUs (AMD EPYC).", "HSE06 single point (36 atoms, 6 k-points, cell with vacuum): 24 min on 16 vCPUs (AMD EPYC).", "Together these used 26 vCPU-hours.", "These runs were for 2 cuts of its faces together."]}}